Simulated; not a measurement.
{"series": "Core levels after adsorption of water and the alcohols, ROH, on fluorinated anatase TiO₂(101), with 5.2 terminal F and 5.2 bridging F per nm²", "what_changes": "the group R", "about": "These values are gathered from the members' own records, and the series may have further members that aren't given here. A pair of members is compared in the methods that have both. The methods disagree on it if two put it in opposite orders, each by more than any stated margin, and it's otherwise too close to tell if one is within that margin. Signs are counted likewise. A percentage is null where the mean size is within the margin. Agreement between methods doesn't show that they're right.", "quantities": [{"quantity": "O 1s binding energy from the clean face's vacuum level, in eV", "methods_and_checks": ["Plane-wave PAW DFT in VASP 6.6.1, as the difference of total energies with and without a core hole, corrected on a surface for the hole's periodic images. Each functional takes the same structure, which r²SCAN+rVV10 in our DFT code relaxed, mostly from a learned potential's proposal. Each element's binding energies are tied to one measured line, so the functionals' agreement on their size shows little, and it's their changes between members that test them. The runs have a frozen core, and on our test molecules r²SCAN's 2p shifts of Al, Si, P and S were on average 6 to 7% larger than all-electron PySCF's, by up to 0.6 eV, and some metals' were off by as large a share or more. A small shift whose initial- and final-state parts nearly cancel can be off by a larger one. A member with unlike atoms of an element gives the sort that its note names. Unless the quantity names an element, that atom can be of another element from one member to the next, as the one that binds comes first. Outside metals each face has its own zero, its vacuum level, so a change of binding energy between faces includes that of their potentials, and spectra wouldn't show it as it stands. Members can differ in their site and coverage, and their own records have the known errors."], "members": [{"member": "MeOH", "note": "1s of O in MeOH, bonded to H and C, and to Ti of the surface; its sort is unchecked against measurements", "r²SCAN": 539.89, "HSE06": 540.01, "PBEsol": 539.8}, {"member": "EtOH", "note": "1s of O in EtOH, bonded to H and C, and to Ti of the surface; its sort is unchecked against measurements", "r²SCAN": 539.61, "HSE06": 539.73, "PBEsol": 539.52}, {"member": "iPrOH", "note": "1s of O in iPrOH, bonded to H and C, and to Ti of the surface; its sort is unchecked against measurements", "r²SCAN": 539.43, "HSE06": 539.55, "PBEsol": 539.34}], "agreement": {"margin": 0.1, "all methods": {"on_each_member's_sign": {"agree": 3, "disagree": 0}, "on_each_pair's_order": {"agree": 3, "disagree": 0}}, "HSE06 against r²SCAN": {"on_each_member's_sign": {"agree": 3, "disagree": 0}, "on_each_pair's_order": {"agree": 3, "disagree": 0}, "mean_difference": 0.12, "mean_absolute_difference_as_percent_of_the_mean_size": 0.0, "mean_absolute_difference_in_changes_between_members_as_percent_of_their_mean_size": 0.0}, "PBEsol against r²SCAN": {"on_each_member's_sign": {"agree": 3, "disagree": 0}, "on_each_pair's_order": {"agree": 3, "disagree": 0}, "mean_difference": -0.09, "mean_absolute_difference_as_percent_of_the_mean_size": 0.0, "mean_absolute_difference_in_changes_between_members_as_percent_of_their_mean_size": 0.0}}}, {"quantity": "shift of the named atom's line from the free molecule's, in eV", "methods_and_checks": ["Plane-wave PAW DFT in VASP 6.6.1, as the difference of total energies with and without a core hole, corrected on a surface for the hole's periodic images. Each functional takes the same structure, which r²SCAN+rVV10 in our DFT code relaxed, mostly from a learned potential's proposal. Each element's binding energies are tied to one measured line, so the functionals' agreement on their size shows little, and it's their changes between members that test them. The runs have a frozen core, and on our test molecules r²SCAN's 2p shifts of Al, Si, P and S were on average 6 to 7% larger than all-electron PySCF's, by up to 0.6 eV, and some metals' were off by as large a share or more. A small shift whose initial- and final-state parts nearly cancel can be off by a larger one. A member with unlike atoms of an element gives the sort that its note names. Unless the quantity names an element, that atom can be of another element from one member to the next, as the one that binds comes first. Outside metals each face has its own zero, its vacuum level, so a change of binding energy between faces includes that of their potentials, and spectra wouldn't show it as it stands. Members can differ in their site and coverage, and their own records have the known errors."], "members": [{"member": "MeOH", "note": "1s of O in MeOH, bonded to H and C, and to Ti of the surface; counted from free MeOH's O bonded to H and C; its sort is unchecked against measurements", "r²SCAN": 0.79, "HSE06": 0.91, "PBEsol": 0.63}, {"member": "EtOH", "note": "1s of O in EtOH, bonded to H and C, and to Ti of the surface; counted from free EtOH's O bonded to H and C; its sort is unchecked against measurements", "r²SCAN": 0.84, "HSE06": 0.97, "PBEsol": 0.69}, {"member": "iPrOH", "note": "1s of O in iPrOH, bonded to H and C, and to Ti of the surface; counted from free iPrOH's O bonded to H and C; its sort is unchecked against measurements", "r²SCAN": 0.93, "HSE06": 1.06, "PBEsol": 0.78}], "agreement": {"margin": 0.1, "all methods": {"on_each_member's_sign": {"agree": 3, "disagree": 0}, "on_each_pair's_order": {"agree": 1, "disagree": 0, "too_close_to_tell": 2}}, "HSE06 against r²SCAN": {"on_each_member's_sign": {"agree": 3, "disagree": 0}, "on_each_pair's_order": {"agree": 1, "disagree": 0, "too_close_to_tell": 2}, "mean_difference": 0.127, "mean_absolute_difference_as_percent_of_the_mean_size": 14.8, "mean_absolute_difference_in_changes_between_members_as_percent_of_their_mean_size": null}, "PBEsol against r²SCAN": {"on_each_member's_sign": {"agree": 3, "disagree": 0}, "on_each_pair's_order": {"agree": 1, "disagree": 0, "too_close_to_tell": 2}, "mean_difference": -0.153, "mean_absolute_difference_as_percent_of_the_mean_size": 18.0, "mean_absolute_difference_in_changes_between_members_as_percent_of_their_mean_size": null}}}, {"quantity": "C 1s binding energy from the clean face's vacuum level, in eV", "methods_and_checks": ["Plane-wave PAW DFT in VASP 6.6.1, as the difference of total energies with and without a core hole, corrected on a surface for the hole's periodic images. Each functional takes the same structure, which r²SCAN+rVV10 in our DFT code relaxed, mostly from a learned potential's proposal. Each element's binding energies are tied to one measured line, so the functionals' agreement on their size shows little, and it's their changes between members that test them. The runs have a frozen core, and on our test molecules r²SCAN's 2p shifts of Al, Si, P and S were on average 6 to 7% larger than all-electron PySCF's, by up to 0.6 eV, and some metals' were off by as large a share or more. A small shift whose initial- and final-state parts nearly cancel can be off by a larger one. A member with unlike atoms of an element gives the sort that its note names. Unless the quantity names an element, that atom can be of another element from one member to the next, as the one that binds comes first. Outside metals each face has its own zero, its vacuum level, so a change of binding energy between faces includes that of their potentials, and spectra wouldn't show it as it stands. Members can differ in their site and coverage, and their own records have the known errors."], "members": [{"member": "MeOH", "note": "1s of C in MeOH, bonded to 3 H and O; its sort is unchecked against measurements", "r²SCAN": 292.95, "HSE06": 293.08, "PBEsol": 292.78}, {"member": "EtOH", "note": "1s of C in EtOH, bonded to 2 H, O and C; its sort is unchecked against measurements", "r²SCAN": 292.86, "HSE06": 292.99, "PBEsol": 292.73}, {"member": "iPrOH", "note": "1s of C in iPrOH, bonded to H, O and 2 C; its sort is unchecked against measurements", "r²SCAN": 292.85, "HSE06": 293.01, "PBEsol": 292.76}], "agreement": {"margin": 0.1, "all methods": {"on_each_member's_sign": {"agree": 3, "disagree": 0}, "on_each_pair's_order": {"agree": 0, "disagree": 0, "too_close_to_tell": 3}}, "HSE06 against r²SCAN": {"on_each_member's_sign": {"agree": 3, "disagree": 0}, "on_each_pair's_order": {"agree": 0, "disagree": 0, "too_close_to_tell": 3}, "mean_difference": 0.14, "mean_absolute_difference_as_percent_of_the_mean_size": 0.0, "mean_absolute_difference_in_changes_between_members_as_percent_of_their_mean_size": null}, "PBEsol against r²SCAN": {"on_each_member's_sign": {"agree": 3, "disagree": 0}, "on_each_pair's_order": {"agree": 0, "disagree": 0, "too_close_to_tell": 3}, "mean_difference": -0.13, "mean_absolute_difference_as_percent_of_the_mean_size": 0.0, "mean_absolute_difference_in_changes_between_members_as_percent_of_their_mean_size": null}}}, {"quantity": "shift from the substrate's own line, of a surface atom that the species has changed, in eV", "methods_and_checks": ["Plane-wave PAW DFT in VASP 6.6.1, as the difference of total energies with and without a core hole, corrected on a surface for the hole's periodic images. Each functional takes the same structure, which r²SCAN+rVV10 in our DFT code relaxed, mostly from a learned potential's proposal. Each element's binding energies are tied to one measured line, so the functionals' agreement on their size shows little, and it's their changes between members that test them. The runs have a frozen core, and on our test molecules r²SCAN's 2p shifts of Al, Si, P and S were on average 6 to 7% larger than all-electron PySCF's, by up to 0.6 eV, and some metals' were off by as large a share or more. A small shift whose initial- and final-state parts nearly cancel can be off by a larger one. A member with unlike atoms of an element gives the sort that its note names. Unless the quantity names an element, that atom can be of another element from one member to the next, as the one that binds comes first. Outside metals each face has its own zero, its vacuum level, so a change of binding energy between faces includes that of their potentials, and spectra wouldn't show it as it stands. Members can differ in their site and coverage, and their own records have the known errors."], "members": [{"member": "MeOH", "note": "2p3/2 of surface Ti bonded to 2 F and 4 O, and to O of the species; its own record has a doubt; its sort is unchecked against measurements", "r²SCAN": 0.71, "HSE06": 0.71, "PBEsol": 0.69}, {"member": "EtOH", "note": "2p3/2 of surface Ti bonded to 2 F and 4 O, and to O of the species; its own record has a doubt; its sort is unchecked against measurements. Its energy was slow to settle, probably as electrons drifted into a level that the hole pulls down, so every functional's value may include some or all of that transfer.", "PBEsol": 0.66}, {"member": "iPrOH", "note": "2p3/2 of surface Ti bonded to 2 F and 4 O, and to O of the species; its own record has a doubt; its sort is unchecked against measurements. Its energy was slow to settle, probably as electrons drifted into a level that the hole pulls down, so every functional's value may include some or all of that transfer.", "HSE06": 0.71, "PBEsol": 0.68}]}]}